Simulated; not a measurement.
{"formula": "Cu3SbS3", "space_group": "P2_12_12_1", "property": "relaxed structure and formation energy", "method": {"name": "r²SCAN", "program": "dft", "known_error": "On compounds other than oxides and halides in our tests, it missed measured formation enthalpies by 0.06 eV per atom and volumes by 1.6% on average. Its competing phases and elements may have used any of our builds. Put on one zero, their energies agreed within 0.13 meV per atom in nine of ten, but about one magnetic run in fifty ended in another state."}, "notes": ["A learned potential took the relaxation's first steps, and DFT finished it. No distortion of lower symmetry was looked for, except any that an order of spins or orbitals brings, so the crystal may be unstable against one.", "The values with spin–orbit coupling rest on a further run, with no atom moved. All the others leave it out.", "The hull is built from a list of measured and predicted phases of these elements, in the same method. Most of those were relaxed by a learned potential and then loosely by DFT, which in a few left the potential's cell as it was.", "In our tests the cohesive energies of 22 transition metals missed by 0.4 eV per atom on average, and a compound carries its elements' errors in proportion.", "A label such as Cu1 counts that element's sites, in the structure's order.", "The formation energy is relative to fcc Cu, rhombohedral Sb and orthorhombic S₈.", "r²SCAN puts Cu's and Ag's filled d levels too high, so such a compound's gap is typically 0.6 to 1.1 eV too narrow, and can close."], "caution": "Some of these results are doubtful; see the notes after them.", "structure": {"cell": {"a": 6.503, "b": 8.031, "c": 10.268}, "sites": [["Cu", "4a", 0.0141, 0.0757, 0.0368], ["Cu", "4a", 0.0578, 0.6692, 0.0935], ["Cu", "4a", 0.1315, 0.8685, 0.4141], ["Sb", "4a", 0.1142, 0.7267, 0.7636], ["S", "4a", 0.1, 0.3164, 0.9263], ["S", "4a", 0.0988, 0.3379, 0.5553], ["S", "4a", 0.123, 0.0498, 0.2472]], "relaxed_in": "r²SCAN", "before_relaxation": {"source": "a calculated one from the Materials Project", "space_group": "P2_12_12_1", "cell": {"a": 6.541, "b": 8.099, "c": 10.269}, "sites": [["Cu", "4a", 0.0124, 0.0762, 0.0334], ["Cu", "4a", 0.0545, 0.6691, 0.0944], ["Cu", "4a", 0.13, 0.8678, 0.4123], ["Sb", "4a", 0.1137, 0.7253, 0.764], ["S", "4a", 0.1021, 0.318, 0.9262], ["S", "4a", 0.1023, 0.3383, 0.5545], ["S", "4a", 0.1252, 0.0497, 0.2452]]}}, "values": {"formation_energy_eV_per_atom": -0.27, "energy_above_hull_meV_per_atom": 39, "cohesive_energy_eV_per_atom": 3.57, "band_gap_eV": 1.22, "gap_is_direct": false, "least_direct_gap_eV": 1.41, "density_g_per_cm3": 5.06, "volume_Å3_per_atom": 19.15, "magnetic_order": "none", "formation_energy_with_spin_orbit_eV_per_atom": -0.267, "band_gap_with_spin_orbit_eV": 1.17, "least_direct_gap_with_spin_orbit_eV": 1.32, "dimensions_of_bonding": 3, "is_polar": false, "nearest_neighbours_Å": {"Cu–S": 2.23, "Sb–S": 2.48}, "neighbours": {"Cu1": "4 S (3 at 2.25 to 2.31 and 1 at 2.85 Å) and 2 Cu at 2.58 and 2.66 Å [CuS₄, with angles of 90 to 126°]", "Cu2": "3 S (1 at 2.23, 1 at 2.27 and 1 at 2.28 Å) and 1 Cu at 2.71 Å [CuS₃ trigonal plane]", "Cu3": "3 S (1 at 2.25, 1 at 2.26 and 1 at 2.30 Å) and 3 Cu (1 at 2.58, 1 at 2.66 and 1 at 2.71 Å)", "Sb": "3 S (2 at 2.48 and 1 at 2.50 Å) [SbS₃ trigonal pyramid]", "S1": "4 Cu (3 at 2.26 to 2.31 and 1 at 2.85 Å) and 1 Sb at 2.50 Å", "S2 and S3": "3 Cu at 2.23 to 2.28 Å and 1 Sb at 2.48 Å"}, "shortest_distances_of_other_pairs_Å": {"Cu–Sb": 3.34}, "lowest_mixture_of_other_formulas": [{"formula": "Cu9Sb4S12", "space_group": "R3", "share_of_atoms": 0.893, "formation_energy_eV_per_atom": -0.347, "structure_is_by_analogy": true}, {"formula": "Cu", "share_of_atoms": 0.107}], "energy_above_that_mixture_meV_per_atom": 39}, "measured": ["Measured on Cu3SbS3 (phase not stated): band gap 1.83 eV (approximate value).", "Measured on Cu3SbS3 (I-43m): band gap 1.0 eV (approximate).", "Measured on Cu3SbS3 (skinnerite, monoclinic, P21/c): density 5.07 g/cm³ (single crystal).", "Measured on Cu3SbS3 (skinnerite, P21/c): density 5.1 g/cm³ (calculated from X-ray cell).", "Measured on Cu3SbS3 (P21/c): formation enthalpy -219 kJ/mol (powder, 298 K, EMF with a Cu+ solid electrolyte).", "Measured on Cu3SbS3 (phase not stated): formation enthalpy -189.3 kJ/mol (298 K, EMF).", "Measured on Cu3SbS3 (I-43m): volume 19.51 Å³/atom (diffraction)."], "notes_on_the_results": {"notes": ["Through its 4 S, Cu1 shares an edge with 1 Cu, and corners with 8 Cu (Cu–S–Cu 71 to 142°) and 4 Sb. Through its 3 S, Cu2 shares corners with 6 Cu (Cu–S–Cu 74 to 123°) and 3 Sb. Through its 3 S, Cu3 shares an edge with 1 Cu, and corners with 6 Cu (Cu–S–Cu 71 to 142°) and 3 Sb. Through its 3 S, Sb shares corners with 10 Cu.", "Another structure of this formula, one from the Materials Project in space group P2_1/c, lies 5 meV per atom above the crystal, which counts as a tie, and has nearly the same volume.", "The relaxed crystal is itself among the listed phases, one from the Materials Project, and the Materials Project or the COD lists a sample in its space group.", "No moments survive from a start with parallel spins.", "The band gap is indirect, from Γ to the zone-boundary point k = (0.5, 0, 0.5). The least direct gap lies at a point near k = (0, 0.1, 0). Here k is in the reciprocal axes of the conventional cell."]}, "run_times": {"relaxation_and_ground_state": ["The learned potential PET-MAD, first guess at the structure, which DFT may not use (28 atoms): 10 s on 4 vCPUs (Intel Xeon).", "r²SCAN single point, 3 runs (28 atoms): from 47 s (12 k-points) to 77 s (24 k-points, spin-polarised) on 4 vCPUs, summing to 3.0 min.", "r²SCAN relaxation (28 atoms, 24 k-points, 6 steps): 99 s on 4 vCPUs (Intel Xeon 6975P-C).", "r²SCAN single point with band energies, 4 runs (28 atoms, 24 k-points): from 31 s (bands at 10 k-points) to 3.4 min (bands at 43 k-points) on 4 vCPUs, summing to 6.4 min.", "r²SCAN single point with band energies (28 atoms, 24 k-points, bands at 24 k-points): 22 s on 16 vCPUs (AMD EPYC).", "r²SCAN+SOC single point with band energies (28 atoms, 12 k-points, bands at 15 k-points): 91 s on 16 vCPUs (Intel Xeon).", "Together these used 75 vCPU-minutes."]}}